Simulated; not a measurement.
{"property": "XPS core-level shifts at a defect", "host": "bulk 2H-MoS₂", "formula": "MoS2", "space_group": "P6_3/mmc", "defect": "Cl on a site of S next to an interstitial H", "symbol": "Cl_S–H_i(0)", "charge": 0, "series": ["Core-level shifts of Cl in bulk 2H-MoS₂", "Core-level shifts of the host's atoms around a guest on a site of S next to an interstitial H in bulk 2H-MoS₂"], "method": "Every value is calculated by DFT, and not measured, in the plane-wave PAW program VASP 6.6.1. The cell has 120 sites, on the measured lattice (Physical Review B 65, 0921051, 2002), with one mean-value k-point, a cutoff of 320 eV and the PAW files Cl_GW, H, Mo_sv and S_GW. The start is the lowest state of this charge in an earlier search of many sites, shapes and spins, in r²SCAN and HSE06. Its relaxation is in the meta-GGA r²SCAN, as a closed shell. That state's bonds, charges and core levels are used to choose at most three atoms, within 5.5 Å of the defect. On that structure, r²SCAN, the screened hybrid HSE06 and the GGA PBEsol give each one's binding energy as the difference of two total energies (ΔSCF), without and with a whole core hole. Its electron leaves the cell, the valence electrons relax, and the atoms and the other core electrons are held. The hole has no spin, and there is no spin–orbit coupling. Such an energy holds a constant of the PAW file, so only its shift is given, from a reference in the same supercell. Our own code aligns each cell with the perfect one by its far atoms' core levels, and takes out the potential of a charged defect's images, as Kumagai and Oba's point charges (Phys. Rev. B 89, 195205) in the crystal's calculated static permittivity. Bader charges are from critic2, with the smooth valence density summed in the whole density's basins, so they can differ from all-electron ones. The warm-ups start from neutral atoms' density, which in a charged cell draws a harmless warning from VASP's mixer (BRMIX).", "definitions": "A positive shift is to a higher binding energy. It's that between two peaks of one sample, with one Fermi level, in the limit of few defects. A defect that moves the Fermi level also moves all the peaks together, which isn't counted. A charged defect's own potential is counted, with no screening by free carriers or by a nearby defect of the other sign. The initial-state part is from the Kohn–Sham core level in the ground state, and the screening part is the rest, which is negative where the electrons screen the hole better than at the reference. The final state is the one that an SCF with a closed shell reached, and there are no satellites, widths or intensities. Few atoms lie beside a dilute defect, so a shift doesn't show that its peak could be seen. A small v is a vacancy.", "lab_check": "This method missed its lab check, whose mark was a mean miss of 25%. On 36 shifts of a host's atom with one or two known bonds changed, r²SCAN's mean miss was 0.63 eV, or 56% of the measured shifts' mean size (59% in HSE06 and 52% in PBEsol). Of the 34 that were measured at 0.3 eV or more, it gave 33 the right sign and 1 almost no shift, but it gave the smaller shift of Si–H in silicon the wrong sign. All are lines of O, C, Si, Ge or As, so no metal's line was checked, and none was measured at a lone defect in a bulk crystal. They are of the same bond at a surface, at an interface or in a film, where its strain, screening and charge differ. Our shift was too large in 13 of the 14 where our defect was charged (mostly O–H), and too small in 15 of the 22 where it was neutral. On 6 shifts between two forms of a guest, mostly in heavily doped or implanted samples, r²SCAN's mean miss was 2.55 eV (89%), with every sign right. Most of that miss is from two shifts in SiO₂ between forms of opposite charge, which it made about 2.5 times too large.", "known_error": "In our tests in r²SCAN, a cell about twice as large moved 35 shifts at 16 charged defects by a mean 0.02 eV (1.5% of their mean size) and at most 0.08, and 12 shifts at 6 neutral ones by a mean 0.04 eV (6%) and at most 0.15, at a deep defect in silicon. A cutoff of 600 eV with harder PAW files for the light elements moved 20 shifts by a mean 0.01 eV (0.7%). Like atoms' core levels in the perfect cells differ by up to 0.04 eV, and mostly by under 0.01, so a shift of under 0.1 eV means little. Searching 61 defects again, with three times the random moves, found a lower state at 7 of their 183 stable charges (4%).", "notes": ["H has no core level.", "In our test on one pair of gas molecules, the frozen core of this PAW file for Mo made the Mo 3d shift 7% larger than all-electron ΔSCF's in PySCF.", "In our tests on a few gas molecules, the frozen core of this PAW file for S made S 2p shifts about 6% larger than all-electron ΔSCF's in PySCF."], "lines": [{"line": "Cl 2p", "atom": "Cl1", "which": "the defect's own Cl", "neighbours_in_r²SCAN": "2 Mo at 2.53 Å and 6 S at 2.85 to 3.26 Å", "Bader_charge_in_r²SCAN_e": -0.48, "against": "the line of Cl_S(+1) in the same crystal", "shift_eV": {"r²SCAN": -1.9, "HSE06": -1.97, "PBEsol": -1.8}, "agreement_between_methods": "The three methods agree on the sign. They span 0.17 eV, or 9% of their mean size.", "parts_in_r²SCAN_eV": {"initial_state": -1.8, "screening": -0.1}, "alignment_and_images_included_in_r²SCAN_eV": -0.25, "reference_sites_in_r²SCAN": [{"neighbours": "3 Mo at 2.47 Å and 1 S at 3.15 Å", "Bader_charge_e": -0.49}]}, {"line": "Mo 3d", "atom": "Mo3", "which": "the Mo whose bonds the defect changes most, or one of several such, which is on or near a site of its own, 1.6 Å from the nearest part of the defect", "neighbours_in_r²SCAN": "1 H at 1.62 Å and 5 S at 2.38 to 2.39 Å", "Bader_charge_in_r²SCAN_e": 1.17, "against": "the line of Mo in the perfect crystal", "shift_eV": {"r²SCAN": -0.63, "HSE06": -0.64, "PBEsol": -0.63}, "agreement_between_methods": "The three methods agree on the sign. They span 0.01 eV, or 2% of their mean size.", "parts_in_r²SCAN_eV": {"initial_state": -0.7, "screening": 0.07}, "alignment_and_images_included_in_r²SCAN_eV": 0.0, "reference_sites_in_r²SCAN": [{"neighbours": "6 S at 2.40 Å", "Bader_charge_e": 1.24}]}, {"line": "S 2p", "atom": "S18", "which": "of the S at and around the defect, the one with the largest initial-state shift, which is on or near a site of its own, 3.7 Å from the nearest part of the defect", "neighbours_in_r²SCAN": "3 Mo at 2.38 to 2.42 Å", "Bader_charge_in_r²SCAN_e": -0.64, "against": "the line of S in the perfect crystal", "shift_eV": {"r²SCAN": -0.18, "HSE06": -0.18, "PBEsol": -0.16}, "agreement_between_methods": "The three methods agree on the sign. They span 0.02 eV, or 12% of their mean size.", "parts_in_r²SCAN_eV": {"initial_state": -0.16, "screening": -0.02}, "alignment_and_images_included_in_r²SCAN_eV": 0.0, "reference_sites_in_r²SCAN": [{"neighbours": "3 Mo at 2.40 Å", "Bader_charge_e": -0.62}]}], "structure_in_r²SCAN": {"shape": "One Cl lies 0.75 Å from a 3-fold site of S, with 1 H at 1.87 Å, 2 Mo at 2.53 Å and 6 S at 2.85 to 3.26 Å. One H lies between the sites, with 1 Mo at 1.62 Å and 1 Cl at 1.87 Å. Those two atoms are 1.87 Å apart.", "largest_force_eV_per_Å": 0.03, "triplet_above_the_closed_shell_at_this_structure_and_k_point_eV": 1.19, "nearest_and_most_shifted_atoms": {"columns": "atom, x, y and z (Å from the defect's middle), Bader charge (e), and initial-state shift (eV; Cl 2p, Mo 3d and S 2p) from its own site in the perfect crystal, or for one of the defect's own atoms from its reference", "rows": ["Cl1 -0.003 -0.828 -0.433 -0.48 -1.80", "H2 0.004 0.828 0.433 -0.11 –", "Mo3 0.000 1.775 1.752 +1.17 -0.70", "S4 1.565 2.538 0.112 -0.61 -0.02", "S5 -1.567 2.536 0.112 -0.61 -0.02", "Mo6 -1.589 -1.216 1.504 +1.26 +0.19", "Mo7 1.586 -1.215 1.503 +1.26 +0.19", "S8 -0.001 -0.248 3.013 -0.67 -0.06", "S9 1.628 -3.111 0.043 -0.59 +0.09", "S10 -1.631 -3.113 0.045 -0.59 +0.08", "S11 -1.604 -1.178 -3.040 -0.62 +0.01", "S12 1.599 -1.177 -3.041 -0.62 +0.01", "S13 -3.174 -0.243 0.020 -0.63 +0.02", "S14 3.171 -0.241 0.019 -0.63 +0.03", "Mo15 3.160 1.579 1.607 +1.24 -0.03", "Mo16 -3.162 1.576 1.607 +1.24 -0.03", "S17 1.675 2.537 3.254 -0.64 -0.16", "S18 -1.678 2.535 3.253 -0.64 -0.16", "Mo19 1.610 4.350 1.671 +1.23 -0.10", "Mo20 -1.614 4.349 1.671 +1.23 -0.11", "S21 1.588 -2.972 3.132 -0.60 +0.09"]}, "references": {"Cl_S(+1)": "One Cl lies on a 3-fold site of S, with 3 Mo at 2.47 Å and 1 S at 3.15 Å."}, "primitive_cell_Å": ["3.1690 0.0000 0.0000", "-1.5845 2.7444 0.0000", "0.0000 0.0000 12.3240"], "supercell_matrix": [[4, 0, 0], [0, -1, -1], [3, 5, 0]], "nearest_image_Å": 12.7}, "run_times": ["r²SCAN relaxation in VASP, with core levels and a triplet's single point, 2 runs (120 to 121 atoms): 706 to 772 s each on 16 vCPUs (AMD EPYC, Intel Xeon).", "r²SCAN relaxation of the perfect cell in VASP, with core levels (120 atoms): 196 s on 16 vCPUs (AMD EPYC).", "r²SCAN single point in VASP, and its Bader charges in critic2, 3 runs (120 to 121 atoms): 137 to 215 s each on 16 vCPUs (AMD EPYC).", "r²SCAN single points without a core hole and with each, in VASP, from a semilocal warm-up, 4 runs (120 to 121 atoms): 275 to 782 s each on 16 vCPUs (AMD EPYC, Intel Xeon).", "HSE06 single point without a core hole, in VASP, from a semilocal warm-up, 3 runs (120 to 121 atoms): 681 to 1,398 s each on 16 vCPUs (AMD EPYC).", "HSE06 single point with a core hole, in VASP, from a semilocal warm-up, 6 runs (120 to 121 atoms): 725 to 1,079 s each on 16 vCPUs (AMD EPYC).", "PBEsol single points without a core hole and with each, in VASP, from a semilocal warm-up, 4 runs (120 to 121 atoms): 154 to 383 s each on 16 vCPUs (AMD EPYC).", "PBEsol single point without a core hole, in VASP, from a semilocal warm-up (120 atoms): 152 s on 16 vCPUs (AMD EPYC)."]}